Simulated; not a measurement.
{"formula": "AgMgAsO4", "space_group": "I-4", "property": "Bader charges", "method": {"name": "r²SCAN, with Bader's analysis of the density", "program": "our DFT code", "known_error": "In our tests on over 100 crystals, our DFT code's and VASP's mean charges of an element differed by 0.01 e in the median, and by about 0.3 e at most, in perchlorates, where our DFT code's match a calculation with all the electrons."}, "notes": ["A Bader charge is not an oxidation state: in a salt it's usually smaller, and in an alloy it also counts how the atoms share the space.", "Our own script averages the atoms' charges, and gives any maximum of the density on a bond between two like atoms of a non-metal or metalloid to those atoms.", "The remaining notes are on the crystal's structure and ground state.", "r²SCAN puts Cu's and Ag's filled d levels too high, so such a compound's gap is typically 0.8 to 1.5 eV too narrow, and can close."], "values": {"mean_charges_e": {"Ag": 0.68, "Mg": 1.76, "As": 2.83, "O": -1.32}, "mean_basin_volumes_Å3": {"Ag": 21.8, "Mg": 5.3, "As": 7.4, "O": 17.6}}, "structure": {"cell": {"a": 5.25, "c": 7.857}, "sites": [["Ag", "2a", 0, 0, 0], ["Mg", "2b", 0, 0, 0.5], ["As", "2c", 0, 0.5, 0.25], ["O", "8g", 0.1494, 0.2806, 0.3713]], "relaxed_in": "r²SCAN", "starting_structure": "a calculated one from the Alexandria database"}, "ground_state": {"method": "r²SCAN", "program": "our DFT code", "energy_above_hull_meV_per_atom": 55, "magnetic_order": "none"}, "notes_on_the_results": {"notes": ["The basins leave out 3% of the cell, where the density is under 0.001 electrons per bohr³."]}, "run_times": {"this_property": ["Our DFT code, r²SCAN single point with Bader charges (7 atoms, 7×7×7 k-mesh): 9 s on 4 vCPUs (AMD EPYC)."]}}